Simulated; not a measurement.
{"material": "WTe2", "space_group": "Pmn2_1 (31)", "method": "Plane-wave PAW DFT in our DFT code, on a perfect, fully ordered crystal, which may really be disordered, or stable only at another pressure or temperature. The main method, r²SCAN, relaxed it at 0 K within its space group, and searched its primitive cell for a lower electronic or magnetic state. Its Fermi surface is in r²SCAN, PBEsol, LAK (the meta-GGA of Lebeda, Aschebrock and Kümmel), HSE06 and r²SCAN with spin–orbit coupling, all from that structure and any moments, with no further search. Spin–orbit coupling is left out unless it's named. The interpolated bands were cut into sheets at a row of energies, for a thermal mean at 295 K, and Chambers's formula was summed over the electrons' semiclassical orbits on them, without magnetic breakdown. Except in any section on phonons, the scattering isn't calculated. Every state is assumed to have either the same mean free path λ or the same relaxation time, whose size then cancels from the weak-field Hall coefficient.", "definitions": "The Hall tensor R is that of E = (R B) × J, and is negative for electrons. Its mean is a third of its trace. The Hall density is 1/|eR|, from that mean, and counts the carriers only for a single round pocket. ρλ is the resistivity times an equal path, and its mean is that of the mean conductivity. The Hall mobility is the size of the mean R over the mean resistivity, so in an anisotropic metal it mixes directions. It's left out where the anisotropy is extreme, or puts it above the mobility for every choice of axes. The ballistic conductance is per area of the named plane. x lies along a, y in the plane of a and b, and z at right angles to both.", "tests": "Our tests, as shares of a Hall tensor's largest component (or of 0.5e-10 m³/C, if that is more), for assumed scattering: in the main method, finer meshes and sheets moved about 4,000 metals' tensors at 0 K by a median 0.3%, about one in 100 by over 10%, and the worst by 56%. Our own sum over the triangles stands in for the orbits where the usual sheets failed, where ρλ differs over tenfold between directions, or where the tensors at 0 and 295 K lie very far apart. In PBEsol, VASP with BoltzTraP2 repeated 131 cells of up to 8 atoms within a median 2.5% for equal paths and 5% for equal times, though a tenth were over about 20% off, and the worst 73%. The finer settings moved the mean transverse magnetoresistance at 100 T nm by a median 0.3% of itself and up to 20%, where it's over 0.001%. HSE06's k-mesh is twice as coarse as the others', and neither it nor the phonons' meshes were tested.", "lab_check": "Our Hall coefficients missed their lab check, which was fixed beforehand for equal paths. In 15 nonmagnetic compounds at room temperature, two of them silicides and none an aluminide, the main method's differed from the measured ones by a median 59%, with one sign wrong, and 5 of 14 elements' signs were wrong too. For equal times the compounds' differed by 57%, with no sign wrong. With the phonons' own scattering they differed by 39%, with no sign wrong, in the 14 that gave a value. Most of the measurements are of films or were read off figures, and three doubtful ones were left out. Other studies of three of our worst misses, which we looked for only afterwards, differ from those used by up to tenfold and lie nearer to ours, so these figures may overstate our errors up to twofold.", "doubts": ["Dispersion may matter to its structure, and was left out, so any weakly bound layers or chains may lie too far apart.", "Some of these results are doubtful; see the notes after them."], "with_the_phonons'_scattering": "Its phonons weren't calculated, so its stability is unchecked too.", "Hall_coefficient_at_295_K_for_assumed_scattering_1e-10_m3_C": {"r²SCAN": {"equal_mean_free_paths": {"field along a": -5.2, "field along b": -86.7, "field along c": -56.3, "mean": -49.4}, "equal_relaxation_times": {"field along a": -175.0, "field along b": -202.0, "field along c": -170.0, "mean": -182.0}}, "PBEsol": {"equal_mean_free_paths": {"field along a": -1.79, "field along b": -96.0, "field along c": -46.1, "mean": -47.9}, "equal_relaxation_times": {"field along a": -124.0, "field along b": -156.0, "field along c": -158.0, "mean": -146.0}}, "LAK": {"equal_mean_free_paths": {"field along a": -4.29, "field along b": -84.4, "field along c": -54.2, "mean": -47.6}, "equal_relaxation_times": {"field along a": -181.0, "field along b": -202.0, "field along c": -142.0, "mean": -175.0}}, "HSE06": {"equal_mean_free_paths": {"field along a": -26.6, "field along b": -25.6, "field along c": -29.5, "mean": -27.2}, "equal_relaxation_times": {"field along a": -215.0, "field along b": -186.0, "field along c": -85.5, "mean": -162.0}}, "r²SCAN with spin–orbit coupling": {"equal_mean_free_paths": {"field along a": -5.44, "field along b": -122.0, "field along c": -146.0, "mean": -91.3}, "equal_relaxation_times": {"field along a": -289.0, "field along b": -230.0, "field along c": -284.0, "mean": -268.0}}}, "its_mean_for_equal_paths": {"sign": "All 5 methods with a value have it negative, though they share that assumption.", "range_across_methods_1e-10_m3_C": 64.1, "as_percent_of_their_mean_size": 120.0}, "from_that_mean": {"r²SCAN": {"sign": "as of electrons", "Hall_density_1e22_per_cm3": 0.126, "Hall_density_per_atom": 0.0352, "Hall_mobility_for_each_nm_of_path_cm2_V_s": 2.25}, "PBEsol": {"sign": "as of electrons", "Hall_density_1e22_per_cm3": 0.13, "Hall_density_per_atom": 0.0362, "Hall_mobility_for_each_nm_of_path_cm2_V_s": 3.01}, "LAK": {"sign": "as of electrons", "Hall_density_1e22_per_cm3": 0.131, "Hall_density_per_atom": 0.0365, "Hall_mobility_for_each_nm_of_path_cm2_V_s": 1.9}, "HSE06": {"sign": "as of electrons", "Hall_density_1e22_per_cm3": 0.229, "Hall_density_per_atom": 0.0638, "Hall_mobility_for_each_nm_of_path_cm2_V_s": 0.809}, "r²SCAN with spin–orbit coupling": {"sign": "as of electrons", "Hall_density_1e22_per_cm3": 0.0684, "Hall_density_per_atom": 0.019, "Hall_mobility_for_each_nm_of_path_cm2_V_s": 2.94}}, "by_band_in_r²SCAN_for_equal_paths": {"about": "The bands near the Fermi level, upwards in energy, but for those with next to no part. Two that a screw axis sticks together on a face of the zone count as one.", "bands": [{"percent_of_the_conductivity": 0.0, "part_of_the_mean_Hall_coefficient_1e-10_m3_C": 0.048}, {"percent_of_the_conductivity": 45.6, "part_of_the_mean_Hall_coefficient_1e-10_m3_C": 144.0}, {"percent_of_the_conductivity": 54.4, "part_of_the_mean_Hall_coefficient_1e-10_m3_C": -194.0}]}, "magnetoresistance": {"about": "The rise of the resistivity in a field, in % and to no finer than 0.001, for equal paths. It depends only on the field times the path. A mean is over fields and currents along x, y and z. These values have no lab check.", "transverse_mean": {"r²SCAN": {"100 T nm": 3.9, "1000 T nm": 150.0}, "PBEsol": {"100 T nm": 3.3, "1000 T nm": 110.0}, "LAK": {"100 T nm": 4.0, "1000 T nm": 170.0}, "HSE06": {"100 T nm": 5.4, "1000 T nm": 270.0}, "r²SCAN with spin–orbit coupling": {"100 T nm": 4.5, "1000 T nm": 170.0}}, "longitudinal_mean": {"r²SCAN": {"100 T nm": 1.2, "1000 T nm": 13.0}, "PBEsol": {"100 T nm": 1.1, "1000 T nm": 13.0}, "LAK": {"100 T nm": 1.3, "1000 T nm": 13.0}, "HSE06": {"100 T nm": 1.7, "1000 T nm": 14.0}, "r²SCAN with spin–orbit coupling": {"100 T nm": 1.1, "1000 T nm": 12.0}}, "in_r²SCAN_at_100_T_nm": {"field along x": {"current along x": 0.69, "current along y": 2.0, "current along z": 2.6}, "field along y": {"current along x": 1.5, "current along y": 0.22, "current along z": 2.6}, "field along z": {"current along x": 8.6, "current along y": 5.9, "current along z": 2.7}}}, "Fermi_surface": {"r²SCAN": {"rho_lambda_1e-16_ohm_m2": {"along a": 177.0, "along b": 148.0, "along c": 820.0, "mean": 220.0}, "mean_speed_1e5_m_s": 3.09, "ballistic_conductance_1e15_S_m2": {"(001)": 0.0148, "(100)": 0.0389, "(010)": 0.0439, "(110)": 0.0398, "(101)": 0.0381, "(011)": 0.041, "(111)": 0.0392}}, "PBEsol": {"rho_lambda_1e-16_ohm_m2": {"along a": 138.0, "along b": 101.0, "along c": 592.0, "mean": 159.0}, "mean_speed_1e5_m_s": 2.77, "ballistic_conductance_1e15_S_m2": {"(001)": 0.0208, "(100)": 0.0512, "(010)": 0.0627, "(110)": 0.0537, "(101)": 0.0502, "(011)": 0.0584, "(111)": 0.0528}}, "LAK": {"rho_lambda_1e-16_ohm_m2": {"along a": 189.0, "along b": 178.0, "along c": 924.0, "mean": 251.0}, "mean_speed_1e5_m_s": 3.31, "ballistic_conductance_1e15_S_m2": {"(001)": 0.013, "(100)": 0.0354, "(010)": 0.0371, "(110)": 0.0357, "(101)": 0.0347, "(011)": 0.0346, "(111)": 0.0351}}, "HSE06": {"rho_lambda_1e-16_ohm_m2": {"along a": 225.0, "along b": 267.0, "along c": 1380.0, "mean": 337.0}, "mean_speed_1e5_m_s": 4.09, "ballistic_conductance_1e15_S_m2": {"(001)": 0.00913, "(100)": 0.0286, "(010)": 0.0257, "(110)": 0.0279, "(101)": 0.028, "(011)": 0.024, "(111)": 0.0274}}, "r²SCAN with spin–orbit coupling": {"rho_lambda_1e-16_ohm_m2": {"along a": 252.0, "along b": 202.0, "along c": 1320.0, "mean": 311.0}, "mean_speed_1e5_m_s": 2.35, "ballistic_conductance_1e15_S_m2": {"(001)": 0.00951, "(100)": 0.027, "(010)": 0.0312, "(110)": 0.0283, "(101)": 0.0264, "(011)": 0.029, "(111)": 0.0278}}}, "at_0_K": {"Hall_coefficient_1e-10_m3_C": {"r²SCAN": {"equal_mean_free_paths": {"field along a": 121.0, "field along b": 34.0, "field along c": 33.0, "mean": 62.7}, "equal_relaxation_times": {"field along a": -163.0, "field along b": -219.0, "field along c": -132.0, "mean": -171.0}}, "PBEsol": {"equal_mean_free_paths": {"field along a": 45.2, "field along b": -102.0, "field along c": 8.94, "mean": -15.8}, "equal_relaxation_times": {"field along a": -133.0, "field along b": -212.0, "field along c": -152.0, "mean": -166.0}}, "LAK": {"equal_mean_free_paths": {"field along a": 76.7, "field along b": 2.31, "field along c": -21.7, "mean": 19.1}, "equal_relaxation_times": {"field along a": -148.0, "field along b": -199.0, "field along c": -80.7, "mean": -143.0}}, "HSE06": {"equal_mean_free_paths": {"field along a": 5.09, "field along b": 14.0, "field along c": 21.0, "mean": 13.4}, "equal_relaxation_times": {"field along a": -189.0, "field along b": -182.0, "field along c": -9.75, "mean": -127.0}}, "r²SCAN with spin–orbit coupling": {"equal_mean_free_paths": {"field along a": 208.0, "field along b": -42.4, "field along c": -93.4, "mean": 24.2}, "equal_relaxation_times": {"field along a": -354.0, "field along b": -214.0, "field along c": -19.1, "mean": -195.0}}}, "largest_change_of_a_component_with_finer_meshes_and_sheets_in_r²SCAN": {"equal_mean_free_paths": {"1e-10_m3_C": 1.7, "percent_of_the_largest_component": 1.4}, "equal_relaxation_times": {"1e-10_m3_C": 0.53, "percent_of_the_largest_component": 0.2}}}, "copper_calculated_likewise": {"Hall_coefficient_at_295_K_1e-10_m3_C": {"with_the_phonons'_scattering": {"r²SCAN": -0.399, "PBEsol": -0.389, "RPBE": -0.477}, "equal_mean_free_paths": {"r²SCAN": -0.357, "PBEsol": -0.358, "LAK": -0.35, "HSE06": -0.375}, "equal_relaxation_times": {"r²SCAN": -0.452, "PBEsol": -0.453, "LAK": -0.444, "HSE06": -0.472}}, "transverse_magnetoresistance_at_100_T_nm_percent": {"r²SCAN": 0.027, "PBEsol": 0.027, "LAK": 0.027, "HSE06": 0.028}}, "structure_in_r²SCAN": {"conventional_cell": {"lengths_A": [3.5114, 6.3055, 15.0844], "angles_deg": [90.0, 90.0, 90.0]}, "primitive_vectors_A": [[3.5114, 0.0, 0.0], [0.0, 6.3055, 0.0], [0.0, 0.0, 15.0844]], "fractional_sites": [["W", 0.0, 0.0754, 0.9995], ["W", 0.5, 0.9246, 0.4995], ["W", 0.0, 0.5691, 0.4857], ["W", 0.5, 0.4309, 0.9857], ["Te", 0.0, 0.1734, 0.3958], ["Te", 0.5, 0.8266, 0.8958], ["Te", 0.0, 0.3337, 0.8551], ["Te", 0.5, 0.6663, 0.3551], ["Te", 0.0, 0.6796, 0.0894], ["Te", 0.5, 0.3204, 0.5894], ["Te", 0.0, 0.8275, 0.6302], ["Te", 0.5, 0.1725, 0.1302]]}, "notes_on_the_results": {"doubts": ["In r²SCAN, PBEsol, LAK, HSE06 and r²SCAN with spin–orbit coupling its Fermi surface is small, so a slight shift of its bands or slight doping could change these values greatly.", "In HSE06 the program found a gap on its coarse mesh, and warned that it may be false.", "In r²SCAN its bands' parts of the mean Hall coefficient for equal paths nearly cancel, so unequal scattering could change even its sign.", "In r²SCAN its ρλ differs 5.5-fold between directions, so a polycrystal's Hall coefficient can lie far from this mean."]}, "run_times": ["r²SCAN relaxation of the crystal, with a search for lower electronic states, in our DFT code (12 atoms): 865 s on 32 vCPUs (Intel Xeon).", "r²SCAN Fermi sheets at 295 K, with their orbits in a magnetic field, in our DFT code (12 atoms): 190 s on 16 vCPUs (Intel Xeon).", "r²SCAN Fermi sheets at 0 K, with their orbits in a magnetic field, in our DFT code, 2 runs (12 atoms): 77 to 117 s each on 16 vCPUs (AMD EPYC).", "PBEsol Fermi sheets at 295 K, with their orbits in a magnetic field, in our DFT code (12 atoms): 97 s on 16 vCPUs (Intel Xeon).", "PBEsol Fermi sheets at 0 K, with their orbits in a magnetic field, in our DFT code (12 atoms): 39 s on 16 vCPUs (AMD EPYC).", "LAK Fermi sheets at 295 K, with their orbits in a magnetic field, in our DFT code (12 atoms): 93 s on 16 vCPUs (AMD EPYC).", "LAK Fermi sheets at 0 K, with their orbits in a magnetic field, in our DFT code (12 atoms): 137 s on 16 vCPUs (Intel Xeon).", "HSE06 Fermi sheets at 295 K, with their orbits in a magnetic field, in our DFT code (12 atoms): 474 s on 16 vCPUs (Intel Xeon).", "HSE06 Fermi sheets at 0 K, with their orbits in a magnetic field, in our DFT code (12 atoms): 226 s on 16 vCPUs (AMD EPYC).", "r²SCAN with spin–orbit coupling Fermi sheets at 295 K, with their orbits in a magnetic field, in our DFT code (12 atoms): 245 s on 16 vCPUs (AMD EPYC).", "r²SCAN with spin–orbit coupling Fermi sheets at 0 K, with their orbits in a magnetic field, in our DFT code (12 atoms): 252 s on 16 vCPUs (Intel Xeon)."]}